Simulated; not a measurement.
{"property": "XPS core-level shifts at a defect", "host": "β-Si₃N₄", "formula": "Si3N4", "space_group": "P6_3/m", "defect": "C on a site of N next to Mg on a site of Si", "symbol": "C_N–Mg_Si(-1)", "charge": -1, "series": ["Core-level shifts of Mg in β-Si₃N₄", "Core-level shifts of C in β-Si₃N₄", "Core-level shifts of the host's atoms around a guest on a site of N next to Mg on a site of Si in β-Si₃N₄"], "method": "Every value is calculated by DFT, and not measured, in the plane-wave PAW program VASP 6.6.1. The cell has 168 sites, on a lattice from r²SCAN in our DFT code, with one mean-value k-point, a cutoff of 410 eV and the PAW files C, Mg_GW, N and Si_GW. The start is the lowest state of this charge in an earlier search of many sites, shapes and spins, in r²SCAN and HSE06. Its relaxation is in the meta-GGA r²SCAN, as a closed shell. That state's bonds, charges and core levels are used to choose at most three atoms, within 5.5 Å of the defect. On that structure, r²SCAN, the screened hybrid HSE06 and the GGA PBEsol give each one's binding energy as the difference of two total energies (ΔSCF), without and with a whole core hole. Its electron leaves the cell, the valence electrons relax, and the atoms and the other core electrons are held. The hole has no spin, and there is no spin–orbit coupling. Such an energy holds a constant of the PAW file, so only its shift is given, from a reference in the same supercell. Our own code aligns each cell with the perfect one by its far atoms' core levels, and takes out the potential of a charged defect's images, as Kumagai and Oba's point charges (Phys. Rev. B 89, 195205) in the crystal's calculated static permittivity. Bader charges are from critic2, with the smooth valence density summed in the whole density's basins, so they can differ from all-electron ones. The warm-ups start from neutral atoms' density, which in a charged cell draws a harmless warning from VASP's mixer (BRMIX).", "definitions": "A positive shift is to a higher binding energy. It's that between two peaks of one sample, with one Fermi level, in the limit of few defects. A defect that moves the Fermi level also moves all the peaks together, which isn't counted. A charged defect's own potential is counted, with no screening by free carriers or by a nearby defect of the other sign. The initial-state part is from the Kohn–Sham core level in the ground state, and the screening part is the rest, which is negative where the electrons screen the hole better than at the reference. The final state is the one that an SCF with a closed shell reached, and there are no satellites, widths or intensities. Few atoms lie beside a dilute defect, so a shift doesn't show that its peak could be seen. A small v is a vacancy.", "lab_check": "This method missed its lab check, whose mark was a mean miss of 25%. On 36 shifts of a host's atom with one or two known bonds changed, r²SCAN's mean miss was 0.63 eV, or 56% of the measured shifts' mean size (59% in HSE06 and 52% in PBEsol). Of the 34 that were measured at 0.3 eV or more, it gave 33 the right sign and 1 almost no shift, but it gave the smaller shift of Si–H in silicon the wrong sign. All are lines of O, C, Si, Ge or As, so no metal's line was checked, and none was measured at a lone defect in a bulk crystal. They are of the same bond at a surface, at an interface or in a film, where its strain, screening and charge differ. Our shift was too large in 13 of the 14 where our defect was charged (mostly O–H), and too small in 15 of the 22 where it was neutral. On 6 shifts between two forms of a guest, mostly in heavily doped or implanted samples, r²SCAN's mean miss was 2.55 eV (89%), with every sign right. Most of that miss is from two shifts in SiO₂ between forms of opposite charge, which it made about 2.5 times too large.", "known_error": "In our tests in r²SCAN, a cell about twice as large moved 35 shifts at 16 charged defects by a mean 0.02 eV (1.5% of their mean size) and at most 0.08, and 12 shifts at 6 neutral ones by a mean 0.04 eV (6%) and at most 0.15, at a deep defect in silicon. A cutoff of 600 eV with harder PAW files for the light elements moved 20 shifts by a mean 0.01 eV (0.7%). Like atoms' core levels in the perfect cells differ by up to 0.04 eV, and mostly by under 0.01, so a shift of under 0.1 eV means little. Searching 61 defects again, with three times the random moves, found a lower state at 7 of their 183 stable charges (4%).", "notes": ["In our test on one pair of gas molecules, the frozen core of this PAW file for Mg made the Mg 2p shift 13% larger than all-electron ΔSCF's in PySCF.", "In our tests on a few gas molecules, the frozen core of this PAW file for Si made Si 2p shifts about 10% larger than all-electron ΔSCF's in PySCF with bonds to F or Cl, and about 20% with bonds to O."], "lines": [{"line": "Mg 2p", "atom": "Mg1", "which": "the defect's own Mg", "neighbours_in_r²SCAN": "3 N at 1.93 to 1.94 Å and 1 C at 2.10 Å", "Bader_charge_in_r²SCAN_e": 1.6, "against": "the line of Mg_Si(-2) in the same crystal", "shift_eV": {"r²SCAN": 0.45, "HSE06": 0.45, "PBEsol": 0.43}, "agreement_between_methods": "The three methods agree on the sign. They span 0.02 eV, or 5% of their mean size.", "parts_in_r²SCAN_eV": {"initial_state": 0.55, "screening": -0.1}, "alignment_and_images_included_in_r²SCAN_eV": 0.43, "reference_sites_in_r²SCAN": [{"neighbours": "4 N at 1.94 to 1.95 Å", "Bader_charge_e": 1.61}]}, {"line": "C 1s", "atom": "C2", "which": "the defect's own C", "neighbours_in_r²SCAN": "1 N at 1.67 Å, 2 Si at 1.82 to 1.83 Å and 1 Mg at 2.10 Å", "Bader_charge_in_r²SCAN_e": -1.75, "against": "the line of C_Si(0) in the same crystal", "shift_eV": {"r²SCAN": -6.79, "HSE06": -6.86, "PBEsol": -6.43}, "agreement_between_methods": "The three methods agree on the sign. They span 0.43 eV, or 6% of their mean size.", "parts_in_r²SCAN_eV": {"initial_state": -6.55, "screening": -0.24}, "alignment_and_images_included_in_r²SCAN_eV": -0.37, "reference_sites_in_r²SCAN": [{"neighbours": "4 N at 1.52 to 1.54 Å", "Bader_charge_e": 1.2}]}, {"line": "Si 2p", "atom": "Si4", "which": "the Si whose bonds the defect changes most, or one of several such, which is on or near a site of its own, 1.8 Å from the nearest part of the defect", "neighbours_in_r²SCAN": "3 N at 1.73 to 1.76 Å and 1 C at 1.82 Å", "Bader_charge_in_r²SCAN_e": 3.01, "against": "the line of Si in the perfect crystal", "shift_eV": {"r²SCAN": -0.92, "HSE06": -0.9, "PBEsol": -0.87}, "agreement_between_methods": "The three methods agree on the sign. They span 0.05 eV, or 6% of their mean size.", "parts_in_r²SCAN_eV": {"initial_state": -0.78, "screening": -0.14}, "alignment_and_images_included_in_r²SCAN_eV": -0.43, "reference_sites_in_r²SCAN": [{"neighbours": "4 N at 1.73 to 1.74 Å", "Bader_charge_e": 3.08}]}], "structure_in_r²SCAN": {"shape": "One Mg lies on a 4-fold site of Si, with 3 N at 1.93 to 1.94 Å and 1 C at 2.10 Å. One C lies 0.76 Å from a 3-fold site of N, with 1 N at 1.67 Å, 2 Si at 1.82 to 1.83 Å and 1 Mg at 2.10 Å. Those two atoms are 2.10 Å apart. The site of N that holds C is of kind 2 of 2, which has 3 Si at 1.73 Å in the perfect crystal.", "largest_force_eV_per_Å": 0.02, "triplet_above_the_closed_shell_at_this_structure_and_k_point_eV": 2.94, "nearest_and_most_shifted_atoms": {"columns": "atom, x, y and z (Å from the defect's middle), Bader charge (e), and initial-state shift (eV; C 1s, Mg 2p, N 1s and Si 2p) from its own site in the perfect crystal, or for one of the defect's own atoms from its reference", "rows": ["Mg1 -0.149 -0.968 -0.377 +1.60 +0.55", "C2 0.149 0.968 0.377 -1.75 -6.55", "N3 0.122 0.835 2.042 -1.92 +2.10", "Si4 1.765 1.520 -0.249 +3.01 -0.78", "Si5 -1.322 1.864 -0.243 +3.00 -0.75", "N6 -1.046 -1.453 -2.010 -2.29 -2.21", "N7 -1.039 -1.540 1.244 -2.28 -2.29", "N8 1.642 -1.704 -0.370 -2.29 -2.22", "N9 -1.528 2.886 1.141 -2.32 -0.60", "N10 2.717 1.104 1.131 -2.32 -0.61", "Si11 1.781 1.512 2.491 +3.06 +0.03", "Si12 -1.352 1.882 2.503 +3.05 +0.03", "N13 1.627 3.258 -0.371 -2.32 -0.62", "Si14 -0.117 -1.021 2.477 +3.05 -0.62", "Si15 -0.115 -0.980 -3.281 +3.09 -1.02", "N16 -2.700 0.800 -0.356 -2.32 -0.49", "Si17 -2.346 -2.463 -1.852 +3.09 -1.04", "Si18 -2.367 -2.495 1.116 +3.09 -1.08", "Si19 2.351 -2.105 -1.808 +3.09 -1.09"]}, "references": {"C_Si(0)": "One C lies on a 4-fold site of Si, with 4 N at 1.52 to 1.54 Å.", "Mg_Si(-2)": "One Mg lies on a 4-fold site of Si, with 4 N at 1.94 to 1.95 Å."}, "primitive_cell_Å": ["0.0000 0.0000 -2.9061", "3.8027 -6.5865 0.0000", "-7.6055 0.0000 0.0000"], "supercell_matrix": [[0, 2, 1], [0, 1, -1], [-4, -1, 0]], "nearest_image_Å": 13.2}, "run_times": ["r²SCAN relaxation in VASP, with core levels and a triplet's single point, 2 runs (168 atoms): 724 to 904 s each on 16 vCPUs (AMD EPYC, Intel Xeon).", "r²SCAN relaxation of the perfect cell in VASP, with core levels and Bader charges (168 atoms): 447 s on 16 vCPUs (AMD EPYC).", "r²SCAN relaxation in VASP, with core levels, a triplet's single point and Bader charges (168 atoms): 821 s on 16 vCPUs (AMD EPYC).", "r²SCAN single point in VASP, and its Bader charges in critic2, 4 runs (168 atoms): 183 to 265 s each on 16 vCPUs (AMD EPYC, Intel Xeon).", "r²SCAN single points without a core hole and with each, in VASP, from a semilocal warm-up, 5 runs (168 atoms): 382 to 1,748 s each on 16 vCPUs (AMD EPYC, Intel Xeon).", "HSE06 single point without a core hole, in VASP, from a semilocal warm-up, 4 runs (168 atoms): 684 to 1,196 s each on 16 vCPUs (AMD EPYC, Intel Xeon).", "HSE06 single point with a core hole, in VASP, from a semilocal warm-up, 8 runs (168 atoms): 756 to 1,141 s each on 16 vCPUs (AMD EPYC, Intel Xeon).", "PBEsol single points without a core hole and with each, in VASP, from a semilocal warm-up, 5 runs (168 atoms): 148 to 309 s each on 16 vCPUs (AMD EPYC, Intel Xeon).", "PBEsol single point without a core hole, in VASP, from a semilocal warm-up (168 atoms): 168 s on 16 vCPUs (AMD EPYC)."]}